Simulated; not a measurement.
{"formula": "Mo2Se3S", "space_group": "P3m1", "property": "point defect", "of": {"defect": "Yb on Mo's site", "site": ["Mo", "1a", 0, 0, 0]}, "method": {"name": "r²SCAN+rVV10 supercell at one k-point, searched from several starting structures in PBEsol, corrected for its size, and set against HSE06's band edges", "program": "VASP 6.6.1, with our DFT code for the band edges and the permittivity, and pydefect 0.10.1 for the correction", "known_error": "Levels of a 4f shell weren't checked against measurement, but in r²SCAN Eu's lay 1.1 and 2.9 eV nearer the valence band, in two crystals, than an empirical model of spectra puts them; formation energies were 0.5 eV off for Schottky and Frenkel pairs, nearly all in halides, and a like calculation of neutral oxygen vacancies was 0.8 eV off."}, "notes": ["Charges from 0 to −3 were calculated, in a supercell of 54 atoms whose images lie 9.8 Å apart. There, at one mean-value k-point, away from Γ, VASP relaxed 13 defect structures with PBEsol, and then, with r²SCAN+rVV10, the best at each charge that the defect held. A relaxation stops, often at its first step in the second functional, once it is predicted to gain under 4 meV more in the first or 8 meV in the second, and that gain is counted. One that runs out of steps may have up to 50 meV left. The size correction (after Kumagai and Oba) uses a static permittivity of 6.6 to 16.1 by axis. Of two sites it is on the one that is lowest at a charge of −2, by 0.82 eV in PBEsol. Its other charges were started only there, and on another site its levels may differ."], "caution": "Some of these results are doubtful; see the notes after them.", "values": {"stable_charges": null, "transition_levels": null, "formation_energy_with_fermi_level_at_valence_band_top_eV": null, "formation_energy_with_fermi_level_in_mid_gap_eV": null}, "structure": {"cell": {"a": 3.271, "c": 12.923}, "sites": [["Mo", "1a", 0, 0, 0], ["Mo", "1b", "1/3", "2/3", 0.4902], ["Se", "1a", 0, 0, 0.361], ["Se", "1a", 0, 0, 0.6193], ["Se", "1b", "1/3", "2/3", 0.8699], ["S", "1b", "1/3", "2/3", 0.117]], "relaxed_in": "r²SCAN+rVV10", "starting_structure": "a calculated one from the Open Quantum Materials Database"}, "ground_state": {"method": "r²SCAN+rVV10", "program": "our DFT code", "energy_above_hull_meV_per_atom": 7, "magnetic_order": "none"}, "notes_on_the_results": {"notes": ["The band edges are HSE06's, by our DFT code, 1.2 eV apart. Aligned by the mean electrostatic potential, HSE06's valence-band top lies 0.23 eV below r²SCAN+rVV10's, and its conduction-band bottom 0.12 eV above r²SCAN+rVV10's, whose gap is 0.86 eV with the supercell's settings. Unless it is said below, a deep level stays put while those edges move, so its depth changes by that edge's shift.", "The defect's levels aren't settled, since at a charge of 0 a run didn't finish or didn't settle.", "The study goes on without counting those runs of the defect, so none of the numbers below is settled. As the Fermi level rises through the gap, the defect's charge goes from 0 to −1, then −2, then −3. (0/−1) lies 0.23 eV above the valence-band top and 0.99 eV below the conduction-band bottom. (−1/−2) lies 0.99 eV above the valence-band top and 0.23 eV below the conduction-band bottom. (−2/−3) lies 1.09 eV above the valence-band top and 0.12 eV below the conduction-band bottom.", "At a charge of −2, it has 3 S at 2.55 Å and 3 Se at 2.73 Å, where Mo had 3 S at 2.42 Å and 3 Se at 2.53 Å. At a charge of −1, with one unpaired electron and 66% of the atoms' spin on one Yb, it has 3 S at 2.53 to 2.56 Å and 3 Se at 2.73 Å, where Mo had 3 S at 2.42 Å and 3 Se at 2.53 Å. At a charge of −3, with one unpaired electron and 67% of the atoms' spin on one Yb, it has 3 S at 2.56 Å and 3 Se at 2.70 Å, where Mo had 3 S at 2.42 Å and 3 Se at 2.53 Å. At a charge of 0, with two unpaired electrons and 33% of the atoms' spin on one Yb, it has 3 S at 2.54 Å and 3 Se at 2.75 Å, where Mo had 3 S at 2.42 Å and 3 Se at 2.53 Å, and lies 0.3 Å off the site.", "Formation energy, not settled: 3.05 eV with the Fermi level in mid-gap (3.44 eV at the valence-band top and 2.09 eV at the conduction-band bottom), under the conditions of growth that favour the defect most, with chemical potentials, counted from the elements at 0 K, of −4.77 eV for Yb and −2.15 eV for Mo, in equilibrium with solid MoSe₂ from the Materials Project and solid YbSeS (structure by analogy). These energies put the crystal 7 meV per atom above its competing phases of other formulas, which is within the functional's error, so it is taken as level with them, which narrows the chemical potentials' range or fixes them.", "At a charge of −2 the defect can capture a hole from the valence-band top, which frees 0.99 eV. Its luminescence isn't settled, since its levels aren't, so these numbers are only for information. The atoms then move, by 1.3 amu^½ Å in mass-weighted distance, and give 0.02 eV to phonons, so the emission peaks at 0.97 eV. They relax too little within the cell for the phonons' energy to be told from noise, but by a classical estimate the band is 0.08 eV wide at half its height at 300 K. As it came, that energy is 27 meV, for a Huang–Rhys factor of 0.8, which is only for information. The two states' parabolas cross 11.2 eV up, which is the classical barrier to capture without light. Any error in HSE06's gap passes into these energies.", "At a charge of 0 and −3 at least one starting structure didn't settle, or rearranged the whole cell, and is left out. Where Yb has a partly filled d or f shell, its levels are less sure, since r²SCAN misplaces such a shell. Spin–orbit coupling is left out, though it is strong in the f shell of Yb. No run was made at a positive charge, since the search stops where PBEsol shows no level of the defect's own for more holes, so such a state isn't ruled out. That near the conduction-band bottom, and at so high a charge, (−1/−2) and (−2/−3) may not lie in the gap at all, given the error of the correction for the cell's size. Not every starting structure settled in the search for a distortion that traps a hole at a charge of −2, so a lower state at a charge of −1 may have been missed.", "No charge more negative than −3 was calculated, though it may reach one, so a level may be missing, and the formation energy too high. This Yb has four valence electrons fewer than the Mo that it replaces, so the defect could take electrons as far as a charge of −4, and may well have further acceptor levels. Each charge's spin was chosen in PBEsol, at a k-point that splits degenerate levels, so a higher one may be the true one. Only the nearest neighbours are listed, so longer bonds may be left out.", "The remaining notes are on the crystal's structure and ground state.", "At its size, the gap in r²SCAN+rVV10 is typically 20 to 40% too narrow, by our tests, and can be under half the real one."]}, "run_times": {"this_property": ["Our DFT code, r²SCAN single point, 2 runs (6 atoms): 4 s (98 k-points) and 7 s (432 k-points) on 4 vCPUs (AMD EPYC).", "Our DFT code, r²SCAN single point with band energies, 3 runs (6 atoms, 225 k-points): from 5 s (bands at 12 k-points) to 13 s (bands at 123 k-points) on 4 vCPUs (AMD EPYC), summing to 27 s.", "Our DFT code, HSE06 single point with band energies (6 atoms, 144 k-points, bands at 2 k-points): 42 s on 16 vCPUs (AMD EPYC).", "Our DFT code, HSE06 single point (6 atoms, 144 k-points): 31 s on 16 vCPUs (AMD EPYC).", "Our DFT code, r²SCAN DFPT Γ-point phonons, permittivity and Born charges with their ground state (6 atoms, 225 k-points, 225-point k-mesh for the density and further k-points of its own for the field's response): 28 s on 16 vCPUs (AMD EPYC).", "pydefect, finite-size charge corrections, 12 runs: 2 to 3 s each on 4 vCPUs, summing to 27 s.", "Its runs, timed or not, include those on the perfect crystal, and any on an element, but not those behind its hull of competing phases."]}}